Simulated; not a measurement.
{"formula": "BaSrMnTe3", "space_group": "Pnma", "property": "refractive index and optical absorption", "method": {"name": "r²SCAN+rVV10 by independent particles, moved to HSE06's gap, without excitons, local fields, phonons or spin–orbit coupling", "program": "dft", "known_error": "We have no test on magnets, and in our tests on 54 other crystals with direct gaps over 1.2 eV, it missed the refractive index measured below the gap by 3% on average."}, "notes": ["In a magnet one shift for all transitions is crude, and those within an ion's own shell, which colour many such crystals, are missing. If p, d or f levels of Te form a band edge, spin–orbit coupling mixes them, which can brighten a weak or forbidden transition, though not one that parity forbids, and can shrink the spread between polarisations.", "Spin–orbit coupling, which is left out, narrows the band gap by an estimated 0.10 eV, and may move the onsets by as much.", "The onsets share the error of HSE06's gap. In our tests on eight chalcogenides of divalent manganese, HSE06 missed the measured gap by 0.3 eV on average, and was about 1 eV too narrow in the one oxide.", "The remaining notes are on the crystal's structure and ground state.", "Without a U, the gap in r²SCAN+rVV10 of a compound with moments on an open d shell can be several times too narrow.", "With spin–orbit coupling a gap in r²SCAN+rVV10 is usually too narrow, so it needn't be nearer the real one than the gap without.", "r²SCAN+rVV10 can choose the wrong magnetic order, or give one to a crystal that really has none."], "caution": "Some of these results are doubtful; see the notes after them.", "values": {"refractive_index_at_long_wavelengths": 2.51, "electronic_permittivity": 6.32, "refractive_index_at_589_nm": 2.77, "refractive_index_at_589_nm_by_polarisation": {"along a": 2.77, "along b": 2.75, "along c": 2.78}, "birefringence_at_long_wavelengths": 0.021, "birefringence_at_589_nm": 0.028, "abbe_number": null, "onset_of_direct_absorption_at_1_per_μm_eV": 2.53, "onset_above_band_gap_eV": 0.45, "onset_of_direct_absorption_at_10_per_μm_eV": 2.96, "direct_absorption_at_589_nm_per_μm": 0, "efficiency_of_an_ideal_solar_cell_0.5_μm_thick_by_direct_absorption_percent": 10.9}, "structure": {"cell": {"a": 9.586, "b": 4.586, "c": 18.953}, "sites": [["Ba", "4c", 0.2441, 0.25, 0.0389], ["Sr", "4c", 0.0742, 0.25, 0.7832], ["Mn", "4c", 0.1321, 0.25, 0.3624], ["Te", "4c", 0.0051, 0.25, 0.6014], ["Te", "4c", 0.1907, 0.25, 0.2236], ["Te", "4c", 0.3867, 0.25, 0.4216]], "relaxed_in": "r²SCAN+rVV10", "starting_structure": "a calculated one from the Open Quantum Materials Database"}, "ground_state": {"method": "r²SCAN+rVV10", "program": "dft", "energy_above_hull_meV_per_atom": 23, "magnetic_order": "antiferromagnetic"}, "notes_on_the_results": {"notes": ["Every transition is moved up by 0.54 eV, which makes the least direct gap 2.08 eV, as in HSE06. That is also its band gap.", "The transition across r²SCAN+rVV10's least direct gap is forbidden or nearly so: its Kane energy 2|p|²/m is under 0.01 eV. The first transition at that point whose mean Kane energy is 1 eV or more lies 1.16 eV higher.", "Direct absorption that is under 1 per μm, but can still matter in a thick piece, begins at the least direct gap of 2.08 eV.", "Some polarisation reaches 1 per μm at 2.49 eV, and at 2.58 eV all of them do, a spread of 0.09 eV. By axis, it is first reached at 2.50 eV along a, 2.58 eV along b and 2.53 eV along c.", "Up to 9 eV, the mean ε₂, smoothed by 0.1 eV, has a peak of 9.9 at 5.8 eV.", "The mean index rises by 0.3123 from 656 to 486 nm, for an Abbe number of 5.7, which doesn't count, since the crystal absorbs at or near those wavelengths.", "Sunlight (AM1.5G) offers 12.9 mA/cm² above the band gap of 2.08 eV, of which a film 500 nm thick on a mirror, with no reflection at its front, absorbs 6.7. With only the radiative loss of a perfect absorber with that gap, a film's efficiency would be 10.9%.", "The order of its spins splits polarisations that the given structure makes alike, so the spread of the onsets is unsure, and the birefringence may owe something to that order.", "The remaining notes are on the crystal's structure and ground state.", "The ground state's band edges weren't searched for again with spin–orbit coupling, so its gap with that may be too wide."]}, "run_times": {"this_property": ["HSE06 single point (48 atoms, 4 k-points, spin-polarised): 1.8 min on 32 vCPUs (Intel Xeon).", "r²SCAN+rVV10 single point with independent-particle optics (48 atoms, 24 k-points, 734 bands, k·p interpolation between the k-points, spin-polarised): 16 min on 16 vCPUs (Intel Xeon).", "r²SCAN+rVV10 single point with independent-particle optics (48 atoms, 24 k-points, 1 k-point for the optics, 215 empty bands, spin-polarised): 22 min on 16 vCPUs (Intel Xeon).", "Together these used 11 vCPU-hours."]}}